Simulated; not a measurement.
{"formula": "MgRuZn4", "space_group": "Immm", "property": "electric field gradients and quadrupole couplings", "method": {"name": "r²SCAN", "program": "dft", "known_error": "In our tests on 74 crystals, 83 quadrupole couplings of various elements lay typically 10% from the measured ones, and within 25% four times in five, though small ones can be far off."}, "notes": ["The gradients are for atoms at rest. Vzz is the tensor's principal value of largest size. A coupling is the size of eQVzz/h, for the isotope's tabulated quadrupole moment Q (Stone, IAEA, INDC(NDS)-0833, 2021)."], "caution": "Some of these results are doubtful; see the notes after them.", "structure": {"cell": {"a": 4.189, "b": 5.427, "c": 7.495}, "sites": [["Mg", "2a", 0, 0, 0], ["Ru", "2d", 0.5, 0, 0.5], ["Zn", "8l", 0, 0.2414, 0.3351]], "relaxed_in": "r²SCAN", "starting_structure": "a calculated one from the Alexandria database"}, "values": {"sites": {"Mg": {"Vzz_1e21_V_per_m2": -2.93, "asymmetry": 0.39, "isotope": "25Mg", "quadrupole_coupling_size_MHz": 14.1, "highest_NQR_line_MHz": 4.11}, "Ru": {"Vzz_1e21_V_per_m2": 3.55, "asymmetry": 0.63, "isotope": "101Ru", "quadrupole_coupling_size_MHz": 39.5, "highest_NQR_line_MHz": 11.1}, "Zn": {"Vzz_1e21_V_per_m2": 6.06, "asymmetry": 0.19, "Vzz_axis": "at 79° to its shortest bond (to Zn)", "isotope": "67Zn", "quadrupole_coupling_size_MHz": 17.9, "highest_NQR_line_MHz": 5.32}}}, "ground_state": {"method": "r²SCAN", "program": "dft", "energy_above_hull_meV_per_atom": 44, "magnetic_order": "none"}, "notes_on_the_results": {"notes": ["At Mg and Ru, a coarser mesh of k-points may change the gradient by up to a quarter, or by 0.04 × 10²¹ V/m² where it is small."]}, "run_times": {"this_property": ["r²SCAN single point with electric field gradients (6 atoms, 4,800 k-points): 18 s on 16 vCPUs (AMD EPYC).", "r²SCAN single point with electric field gradients (6 atoms, 2,304 k-points): 33 s on 4 vCPUs (AMD EPYC).", "Together these used 7.0 vCPU-minutes."]}}